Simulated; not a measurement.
{"series": "Crystals of M2(C7H16NO)2(tBu)4 (C7H16NO is CC(C)(C)NCCC[O-]; tBu is C[C-](C)C)", "what_changes": "the metal M, or the crystal's form", "about": "These values are gathered from the members' own records, and the series may have further members that aren't given here. A pair of members is compared in the methods that have both. The methods disagree on it if two put it in opposite orders, each by more than any stated margin, and it's otherwise too close to tell if one is within that margin. Signs are counted likewise. A percentage is null where the mean size is within the margin. Agreement between methods doesn't show that they're right.", "quantities": [{"quantity": "the static energy of sublimation, in kJ/mol", "methods_and_checks": ["Plane-wave PAW DFT in VASP 6.6.1, at 520 eV, without spin–orbit coupling. rev-vdW-DF2 relaxed the crystal, with its cell and in its starting symmetry unless a mode at Γ proved clearly unstable, and the free molecule. r²SCAN-D4, r²SCAN+rVV10 and, in all but the dearest crystals, PBE0-D4 are single points on those structures. The compound is taken to stay this crystal and to evaporate whole: melting, other crystal forms, the loss of a ligand and decomposition weren't calculated, so a value doesn't show that it can be sublimed. In a check against measurements, rev-vdW-DF2 met our marks for enthalpies and temperatures, but missed our mark for changes between like compounds. They're mostly halides, carbonyls, cyclopentadienyls and β-diketonates, with no amide or alkoxide. Some vibrations, single points and gases' shapes were redone after its first scores. On 69 measured crystals the enthalpy's mean error was 13% in rev-vdW-DF2, 13% in r²SCAN-D4, 19% in r²SCAN+rVV10 and 11% in PBE0-D4, with biases of +8%, +3%, +17% and +3%. Part of that is the measurements', as two of one compound differ by 13% on average, in the 39 that have several. In rev-vdW-DF2 the change between 92 like pairs was off by 14 kJ/mol (81% of its mean size), with the right sign in 40 of the 53 changes of 10 kJ/mol or more. On 29, the kelvins at which a measured pressure is reached were off by 8%, 12%, 8% and 12%, in that order of methods, and the pressures by a mean 1.0, 1.6, 1.0 and 1.7 powers of ten. For the 16 metal-organics, hypothetical packings included, log10 of the calculated pressure over the measured one averaged +1.2, +1.9, +0.1 and +2.4, and 9 M(acac)3's entropies of sublimation were 12 to 20% too high, which r²SCAN+rVV10's high enthalpies offset. Hypothetical packings were off by 24% in 25 enthalpies and 15% in 6 temperatures, in rev-vdW-DF2. The worst temperature, ZrBr4's, was off by -44%."], "members": [{"member": "Al2(C7H16NO)2(tBu)4 in C2/c, hypothetical, packed as its analogue in COD 7004764", "rev-vdW-DF2": 188.2, "r²SCAN-D4": 163.3, "r²SCAN+rVV10": 194.5, "PBE0-D4": 146.9}, {"member": "Ga2(C7H16NO)2(tBu)4 in C2/c, COD 7004764", "rev-vdW-DF2": 182.3, "r²SCAN-D4": 160.1, "r²SCAN+rVV10": 187.4, "PBE0-D4": 147.8}, {"member": "In2(C7H16NO)2(tBu)4 in C2/c, hypothetical, packed as its analogue in COD 7004764", "rev-vdW-DF2": 172.6, "r²SCAN-D4": 149.7, "r²SCAN+rVV10": 177.1, "PBE0-D4": 141.6}], "agreement": {"margin": 2.0, "all methods": {"on_each_member's_sign": {"agree": 3, "disagree": 0}, "on_each_pair's_order": {"agree": 2, "disagree": 0, "too_close_to_tell": 1}}, "r²SCAN-D4 against rev-vdW-DF2": {"on_each_member's_sign": {"agree": 3, "disagree": 0}, "on_each_pair's_order": {"agree": 3, "disagree": 0}, "mean_difference": -23.3, "mean_absolute_difference_as_percent_of_the_mean_size": 12.9, "mean_absolute_difference_in_changes_between_members_as_percent_of_their_mean_size": 17.3}, "r²SCAN+rVV10 against rev-vdW-DF2": {"on_each_member's_sign": {"agree": 3, "disagree": 0}, "on_each_pair's_order": {"agree": 3, "disagree": 0}, "mean_difference": 5.3, "mean_absolute_difference_as_percent_of_the_mean_size": 2.9, "mean_absolute_difference_in_changes_between_members_as_percent_of_their_mean_size": 11.5}, "PBE0-D4 against rev-vdW-DF2": {"on_each_member's_sign": {"agree": 3, "disagree": 0}, "on_each_pair's_order": {"agree": 2, "disagree": 0, "too_close_to_tell": 1}, "mean_difference": -35.6, "mean_absolute_difference_as_percent_of_the_mean_size": 19.7, "mean_absolute_difference_in_changes_between_members_as_percent_of_their_mean_size": 66.0}}}]}